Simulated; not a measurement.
{"formula": "SrCuSbTe3", "space_group": "P2_1/m", "property": "band gap", "method": {"name": "HSE06, without phonons or spin–orbit coupling, but for the values that name the coupling", "program": "dft", "known_error": "In our tests on 80 compounds of Cu or Ag, HSE06 missed the measured gap by 0.35 eV on average, and was usually too narrow."}, "notes": ["HSE06's band edges were sought on its k-mesh, at points where the ground state's bands lie at or near their edges, and where its own levels pointed to a narrower gap. So a place that symmetry doesn't fix is usually taken from those bands, and is only rough.", "The change that spin–orbit coupling makes to the gap is from HSE06 made self-consistent with it.", "Coordinates of k are in the reciprocal axes of the conventional cell."], "values": {"band_gap_eV": 1.07, "gap_type": "indirect", "valence_top_at": "near k = (0.14, 0, −0.36)", "conduction_bottom_at": "zone-boundary point k = (0.5, 0, 0)", "least_direct_gap_eV": 1.12, "least_direct_gap_at": "zone-boundary point k = (0.5, 0, 0)", "band_gap_with_spin_orbit_eV": 0.86, "least_direct_gap_with_spin_orbit_eV": 0.91}, "structure": {"cell": {"a": 9.194, "b": 4.318, "c": 9.451, "beta": 102.59}, "sites": [["Sr", "2e", 0.1722, 0.25, 0.2491], ["Cu", "2e", 0.0653, 0.25, 0.5685], ["Sb", "2e", 0.663, 0.25, 0.1492], ["Te", "2e", 0.1105, 0.25, 0.8706], ["Te", "2e", 0.5654, 0.25, 0.8215], ["Te", "2e", 0.7765, 0.25, 0.4783]], "relaxed_in": "r²SCAN+rVV10", "starting_structure": "a calculated one from the Alexandria database"}, "ground_state": {"method": "r²SCAN+rVV10", "program": "dft", "energy_above_hull_meV_per_atom": 60, "band_gap_eV": 0.59, "band_gap_with_spin_orbit_eV": 0.44, "magnetic_order": "none"}, "run_times": {"this_property": ["HSE06 single point with band energies, 2 runs (12 atoms): 19 s (12 k-points, bands at 3 k-points) and 40 s (48 k-points, bands at 5 k-points) on 16 vCPUs (AMD EPYC).", "HSE06 single point (12 atoms, 48 k-points): 28 s on 16 vCPUs (AMD EPYC).", "HSE06+SOC single point with band energies (12 atoms, 12 k-points, bands at 3 k-points): 74 s on 32 vCPUs (AMD EPYC).", "Together these used 63 vCPU-minutes."]}}